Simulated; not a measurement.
{"formula": "Cs3TlU2Te6", "space_group": "C2/m", "property": "electric field gradients and quadrupole couplings", "method": {"name": "r²SCAN+rVV10", "program": "dft", "known_error": "In our tests on 74 crystals, none a known magnet or with a U, 83 quadrupole couplings lay typically 10% from the measured ones, but small ones can be far off, and in four salts with nearly degenerate d orbitals Fe's Mössbauer splittings were mostly 1.6 to 3 times too large."}, "notes": ["The gradients are for atoms at rest. Vzz is the tensor's principal value of largest size. A coupling is the size of eQVzz/h, for the isotope's tabulated quadrupole moment Q (Stone, IAEA, INDC(NDS)-0833, 2021). A site's number counts its element's sites in the structure's order.", "Spin–orbit coupling is left out, which can move the gradients at and beside Tl, U and Te. In our tests it moved some heavy elements' by next to nothing, and Bi's in Bi₂Se₃ by over half.", "We haven't compared a gradient at Tl with measurement, so the known error doesn't cover it.", "The gradients are those of the magnetic state, whose order, uneven filling of the orbitals or slight distortion can give a site a gradient or an asymmetry that the structure's symmetry forbids. Where it makes a site's atoms differ, the largest is given. An NQR line leaves out the hyperfine field of that order, which would split it.", "The remaining notes are on the crystal's structure and ground state.", "A partly filled 5f shell has several states in r²SCAN, and a calculation can end in one that is up to 0.1 eV per atom above the lowest, with another gap and another ranking of the magnetic orders. In our tests, r²SCAN's volumes for metals with moments on uranium ran from 4% too small to 7% too large.", "DFT can miss strong correlation in the 5f bands of uranium, so the real states at the Fermi level may be quite different.", "The ground state's two gaps alone don't show whether spin–orbit coupling has inverted the bands.", "r²SCAN+rVV10 can give a metal moments that are too large, or that the real one lacks, and can choose the wrong order."], "caution": "Some of these results are doubtful; see the notes after them.", "structure": {"cell": {"a": 8.103, "b": 13.928, "c": 9.158, "beta": 106.73}, "sites": [["Cs", "2a", 0, 0, 0], ["Cs", "4g", 0, 0.3488, 0], ["Tl", "2d", 0, 0.5, 0.5], ["U", "4h", 0, 0.1683, 0.5], ["Te", "4i", 0.1998, 0, 0.6886], ["Te", "8j", 0.2488, 0.3175, 0.6976]], "relaxed_in": "r²SCAN+rVV10", "starting_structure": "a calculated one from the Alexandria database"}, "values": {"sites": {"Cs1": {"Vzz_1e21_V_per_m2": -10.5, "asymmetry": 0.23, "Vzz_axis": "along c", "isotope": "133Cs", "quadrupole_coupling_size_MHz": 0.87, "highest_NQR_line_MHz": 0.185}, "Cs2": {"Vzz_1e21_V_per_m2": -9.33, "asymmetry": 0.05, "Vzz_axis": "at 41° to its shortest bond (to Te)", "isotope": "133Cs", "quadrupole_coupling_size_MHz": 0.774, "highest_NQR_line_MHz": 0.166}, "Tl": {"Vzz_1e21_V_per_m2": -2.61, "asymmetry": 0.63}, "U": {"Vzz_1e21_V_per_m2": null}, "Te1": {"Vzz_1e21_V_per_m2": -5.3, "asymmetry": 0.21}, "Te2": {"Vzz_1e21_V_per_m2": -4.24, "asymmetry": 0.31}}}, "ground_state": {"method": "r²SCAN+rVV10", "program": "dft", "energy_above_hull_meV_per_atom": 0, "magnetic_order": "ferromagnetic", "kind_of_order_is_decided_in_this_method": false}, "notes_on_the_results": {"notes": ["In 10²¹ V/m², Vzz comes out as −4.56 (asymmetry 0.41) at U. That isn't given as a value, since the f shell may be partly filled, and this calculation can't be relied on for which of its orbitals are filled.", "At Tl, Te1 and Te2, a coarser mesh of k-points may change the gradient by up to a quarter, or by 0.04 × 10²¹ V/m² where it is small.", "The remaining notes are on the crystal's structure and ground state.", "The ground state's moments on uranium are the spins alone, without the orbital moments that spin–orbit coupling brings. The real moments on uranium, and their order, may be quite different, and in many such metals they vanish.", "The magnetic order is undecided, since the lowest states are too close to rank with confidence.", "The ground state's bands, in r²SCAN+rVV10, touch or overlap only slightly, and that functional can close a real gap."]}, "run_times": {"this_property": ["r²SCAN+rVV10 single point with electric field gradients, 2 runs (12 atoms, spin-polarised): 2.1 min (180 k-points) and 3.6 min (448 k-points) on 16 vCPUs (Intel Xeon)."]}}